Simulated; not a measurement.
{"formula": "Ca4ScSe5", "space_group": "I4/mmm", "property": "electric field gradients and quadrupole couplings", "method": {"name": "r²SCAN+rVV10", "program": "dft", "known_error": "In our tests on 74 crystals, 83 quadrupole couplings of various elements lay typically 10% from the measured ones, and within 25% four times in five, though small ones can be far off."}, "notes": ["The gradients are for atoms at rest. Vzz is the tensor's principal value of largest size. A coupling is the size of eQVzz/h, for the isotope's tabulated quadrupole moment Q (Stone, IAEA, INDC(NDS)-0833, 2021). A site's number counts its element's sites in the structure's order."], "values": {"sites": {"Ca1": {"Vzz_1e21_V_per_m2": 1.19, "asymmetry": 0.0, "isotope": "43Ca", "quadrupole_coupling_size_MHz": 1.17, "highest_NQR_line_MHz": 0.251}, "Ca2": {"Vzz_1e21_V_per_m2": -0.11, "asymmetry": 0.0, "isotope": "43Ca", "quadrupole_coupling_size_MHz": 0.11, "highest_NQR_line_MHz": 0.023}, "Sc": {"Vzz_1e21_V_per_m2": -1.98, "asymmetry": 0.0, "Vzz_axis": "along c (towards a neighbouring Se)", "isotope": "45Sc", "quadrupole_coupling_size_MHz": 10.5, "highest_NQR_line_MHz": 2.25}, "Se1": {"Vzz_1e21_V_per_m2": -9.94, "asymmetry": 0.0}, "Se2": {"Vzz_1e21_V_per_m2": 4.41, "asymmetry": 0.0}, "Se3": {"Vzz_1e21_V_per_m2": 1.41, "asymmetry": 0.0}}}, "structure": {"cell": {"a": 4.103, "c": 29.044}, "sites": [["Ca", "4e", 0, 0, 0.1987], ["Ca", "4e", 0, 0, 0.4019], ["Sc", "2a", 0, 0, 0], ["Se", "2b", 0, 0, 0.5], ["Se", "4e", 0, 0, 0.0954], ["Se", "4e", 0, 0, 0.3007]], "relaxed_in": "r²SCAN+rVV10", "starting_structure": "a calculated one from the Alexandria database"}, "ground_state": {"method": "r²SCAN+rVV10", "program": "dft", "energy_above_hull_meV_per_atom": 46, "magnetic_order": "none"}, "notes_on_the_results": {"notes": ["At Ca1, Ca2, Se1, Se2 and Se3, a coarser mesh of k-points may change the gradient by up to a quarter, or by 0.04 × 10²¹ V/m² where it is small."]}, "run_times": {"this_property": ["r²SCAN+rVV10 single point with electric field gradients, 2 runs (10 atoms): 12 s (1,024 k-points) and 19 s (1,600 k-points) on 16 vCPUs (AMD EPYC)."]}}